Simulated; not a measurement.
{"title": "The residual resistivity of CoSi (B20) with H between the sites, 6.2 for each 100 of all its sites: a null result", "composition, at.%": {"Co": 47.1, "Si": 47.1, "H": 5.9}, "the perfect crystal": "CoSi (B20), P2_13 (198)", "series": ["The residual resistivity of CoSi (B20) with H between the sites", "The residual resistivity of CoSi (B20) with defects, about 6 for each 100 of all the crystal's sites", "The residual resistivity of conductors with H between the sites, about 6 for each 100 of all the crystal's sites"], "method": "The Kubo–Greenwood formula, summed by our own script on the levels and velocities of plane-wave PAW DFT in VASP 6.6.1, in r²SCAN, PBEsol and LDA, all on structures that PBEsol relaxed at 400 eV on 2×2×2 k-points. Each method has one self-consistent run on each cell, on 8 other inequivalent k-points, at 400 eV, with a Gaussian smearing of 0.1 eV and the PBE PAW datasets H, Si and Co. These cells have no spin, since PBEsol, begun with parallel moments, had kept none over 0.15 μB by the end of its relaxation, though its iterations can lose weak ones. A periodic cell conducts perfectly by itself, so each one's conductivity, as a mean over directions, was summed with an added scattering rate η of 0.1 to 0.5 eV (a Lorentzian's half width), and fitted to 1/(ρ + aη) + cη. The result is the cells' mean ρ, and the extrapolation is our own. The atoms are at rest, so it leaves out phonons, as well as grain boundaries, surfaces, spin–orbit coupling and localisation beyond the cell.", "structures found by": "Three supercells of different shapes each had 96 Co and 96 Si sites. In each, 12 H atoms were put at random, but at least 2.1 Å apart, on images of one place. That place is the lowest that the learned potential PET-MAD found for a lone one, by relaxing it from 8 holes and points between neighbours. Each cell was shaken and relaxed on PET-MAD, and PBEsol then relaxed its atoms and its cell. The disorder is frozen in, and wasn't annealed. We didn't calculate whether the crystal would hold so much, or would hold it in this form, so a real film may instead have other defects, clusters or a second phase.", "our tests": "We compared about 680 of our results with about 3 defects for each 100 sites, in PBEsol, with the dilute limit by another method and program, which they needn't match exactly. In hosts with ample carriers, about 530 defects with no spin gave a median of 0.99 times that limit, with four fifths between 0.78 and 1.22 times, and all between 0.3 and 2.5. Another 70 weak scatterers, whose limit is under 5 µΩ·cm, gave 0.8 to 2.3 times, and 34 that were run with spin 0.2 to 1.9. In semimetals and other hosts with few carriers, 46 gave 0.1 to 3.3 times. That leaves out the cases that we call unresolved and ten whose guests lay in another place, and no larger amount was compared. The functionals share these errors, so their spread is no bound on them.", "lab check": "This method narrowly passed its lab check on crystals. r²SCAN (or PBEsol, for three with moments) was off by a factor of 1.32 on average, where our limit for passing is 1.35, against the measured residual resistivities of 21 crystals with 2 to 26% of vacancies or solutes. It gave 0.6 to 1.3 times the measured value, but 3.5 times for one nitride whose perfect crystal is unstable. It put in the right order all ten pairs that differ only in amount, and whose measured values differ by over 20%. None had interstitials or exchanged atoms, and none was of NiAl, TiN, Ru, Mo, Rh or Ir.", "results": {"r²SCAN": {"the residual resistivity, in µΩ·cm": null, "what the fit gave, which isn't to be taken as the resistivity, µΩ·cm": 21.6, "the same for the perfect crystal, which should give zero, µΩ·cm": 372.5, "states at the Fermi level, per eV and atom": 0.25, "the perfect crystal's states there": 0.15}, "PBEsol": {"the residual resistivity, in µΩ·cm": null, "what the fit gave, which isn't to be taken as the resistivity, µΩ·cm": 22.5, "the same for the perfect crystal, which should give zero, µΩ·cm": 312.2, "states at the Fermi level, per eV and atom": 0.26, "the perfect crystal's states there": 0.16}, "LDA": {"the residual resistivity, in µΩ·cm": null, "what the fit gave, which isn't to be taken as the resistivity, µΩ·cm": 22.0, "the same for the perfect crystal, which should give zero, µΩ·cm": 290.7, "states at the Fermi level, per eV and atom": 0.25, "the perfect crystal's states there": 0.17}}, "each element's rough share of the states at the Fermi level within the atoms' spheres, in r²SCAN, %": {"Co": 93, "Si": 7, "H": 0}, "the relaxed cells, in PBEsol": {"density, g/cm³": 6.75, "the perfect crystal's density, g/cm³": 6.85, "swelling over the perfect crystal with as many sites, % by volume (unsure by 0.5 points or more)": 1.6, "a guest's mean number of host atoms within 1.25 times its distance from the second nearest": {"Co": 3.0, "Si": 1.2}, "the largest principal strain of any cell against the perfect crystal, at equal volumes, % (unsure by up to 2 points)": 0.0, "rms move of the atoms from their sites, Å": 0.04, "shortest and typical distance from an atom of the first element to the nearest of the second, Å": {"H–H": [2.85, 2.88], "H–Co": [1.64, 1.65], "H–Si": [2.05, 2.07], "Co–Co": [2.68, 2.7], "Co–Si": [2.27, 2.31], "Si–Si": [2.58, 2.66]}}, "the first cell": {"vectors, Å": [[0.001, -8.816, -8.816], [0.0, -8.816, 8.817], [-13.224, 0.001, 0.001]], "atoms, Å": [["H", -6.82, -17.42, -0.18], ["H", -11.23, -13.01, -0.2], ["H", -8.6, -9.01, -2.39], ["H", -8.62, -9.03, 6.42], ["H", -8.61, -13.41, -2.42], ["H", -2.4, -8.61, 4.18], ["H", -4.2, -4.61, -2.4], ["H", -4.61, -11.23, 4.6], ["H", -8.61, -9.03, -6.8], ["H", -4.6, -6.81, 4.62], ["H", -10.85, -10.83, -6.4], ["H", -13.04, -9.02, -6.81], ["Si", -5.11, -9.46, 3.65], ["Si", -5.91, -12.53, 1.5], ["Si", -8.12, -11.7, 2.9], ["Si", -7.29, -10.32, 0.71], ["Si", -5.13, -5.12, -0.62], ["Si", -5.9, -8.13, -2.88], ["Si", -8.11, -7.24, -1.46], ["Si", -7.29, -5.9, -3.7], ["Si", -5.11, -5.03, 3.67], ["Si", -5.92, -8.13, 1.49], ["Si", -8.14, -7.31, 2.88], ["Si", -7.3, -5.94, 0.71], ["Si", -5.08, -13.9, -0.68], ["Si", -5.94, -8.16, 5.94], ["Si", -8.13, -16.04, -1.51], ["Si", -7.28, -5.93, 5.07], ["Si", -5.02, -0.73, -0.69], ["Si", -6.01, -3.71, -2.89], ["Si", -8.14, -2.92, -1.5], ["Si", -7.3, -10.35, 5.05], ["Si", -5.08, -9.51, -5.09], ["Si", -5.92, -3.72, 1.52], ["Si", -8.13, -2.92, 2.89], ["Si", -7.28, -1.63, 0.71], ["Si", -5.08, -9.51, -0.69], ["Si", -5.9, -12.52, -2.9], ["Si", -8.1, -11.65, -1.46], ["Si", -7.27, -10.35, -3.73], ["Si", -5.09, -13.92, 3.7], ["Si", -5.86, -8.11, -7.22], ["Si", -8.1, -7.22, -5.87], ["Si", -7.28, -14.72, 0.72], ["Si", -0.62, -9.55, 3.69], ["Si", -1.51, -12.54, 1.51], ["Si", -3.66, -11.73, 2.81], ["Si", -2.88, -10.33, 0.66], ["Si", -0.67, -5.1, -0.69], ["Si", -1.52, -8.12, -2.88], ["Si", -3.71, -7.31, -1.52], ["Si", -2.85, -5.96, -3.74], ["Si", -0.7, -5.1, 3.72], ["Si", -1.5, -8.14, 1.49], ["Si", -3.69, -7.29, 2.79], ["Si", -2.89, -5.92, 0.68], ["Si", -0.7, -13.91, -0.68], ["Si", -1.46, -8.09, 5.99], ["Si", -3.71, -16.11, -1.5], ["Si", -2.83, -5.86, 5.12], ["Si", -0.69, -9.5, 8.12], ["Si", -1.47, -3.72, -2.89], ["Si", -3.68, -2.84, -1.45], ["Si", -2.82, -10.37, 5.17], ["Si", -0.75, -9.53, -5.03], ["Si", -1.53, -3.74, 1.51], ["Si", -3.72, -2.89, 2.88], ["Si", -2.88, -1.51, 0.71], ["Si", -0.7, -9.5, -0.69], ["Si", -1.52, -12.52, -2.88], ["Si", -3.71, -11.71, -1.52], ["Si", -2.91, -10.33, -3.71], ["Si", -0.69, -13.9, 3.72], ["Si", -1.59, -8.08, -7.31], ["Si", -3.71, -7.29, -5.91], ["Si", -2.9, -14.73, 0.69], ["Si", -9.51, -9.49, 3.71], ["Si", -10.28, -12.51, 1.6], ["Si", -12.52, -11.71, 2.9], ["Si", -11.72, -10.32, 0.7], ["Si", -9.51, -5.11, -0.69], ["Si", -10.41, -8.07, -2.89], ["Si", -12.55, -7.3, -1.51], ["Si", -11.71, -5.9, -3.71], ["Si", -9.51, -5.1, 3.69], ["Si", -10.34, -8.12, 1.52], ["Si", -12.53, -7.31, 2.88], ["Si", -11.72, -5.94, 0.68], ["Si", -9.48, -13.97, -0.63], ["Si", -10.41, -8.08, 5.9], ["Si", -12.54, -16.1, -1.51], ["Si", -11.73, -5.9, 5.07], ["Si", -9.58, -0.71, -0.64], ["Si", -10.33, -3.73, -2.89], ["Si", -12.53, -2.91, -1.53], ["Si", -11.71, -10.32, 5.1], ["Si", -9.52, -9.49, -5.0], ["Si", -10.33, -3.81, 1.47], ["Si", -12.62, -2.96, 2.91], ["Si", -11.75, -1.54, 0.59], ["Si", -9.56, -9.5, -0.61], ["Si", -10.41, -12.5, -2.91], ["Si", -12.57, -11.68, -1.52], ["Si", -11.74, -10.32, -3.7], ["Si", -9.5, -5.09, -5.08], ["Si", -10.4, -8.07, -7.3], ["Si", -12.54, -7.22, -5.86], ["Si", -11.73, -14.79, 0.74], ["Co", -8.17, -12.58, 0.65], ["Co", -7.26, -9.45, 2.86], ["Co", -5.04, -10.38, 1.55], ["Co", -5.95, -11.68, 3.75], ["Co", -8.16, -8.16, -3.75], ["Co", -7.26, -5.06, -1.53], ["Co", -5.04, -5.96, -2.85], ["Co", -5.95, -7.27, -0.65], ["Co", -8.17, -8.17, 0.65], ["Co", -7.27, -5.06, 2.86], ["Co", -5.07, -5.97, 1.56], ["Co", -5.95, -7.26, 3.75], ["Co", -8.17, -8.16, 5.07], ["Co", -7.24, -13.86, -1.56], ["Co", -5.05, -5.97, 5.97], ["Co", -5.97, -16.07, -0.64], ["Co", -8.18, -12.56, 5.06], ["Co", -7.26, -9.49, 7.28], ["Co", -5.05, -10.38, 5.96], ["Co", -5.94, -2.86, -0.66], ["Co", -8.17, -3.78, 0.66], ["Co", -7.26, -9.45, -5.97], ["Co", -5.06, -10.37, -7.26], ["Co", -5.97, -11.65, -5.07], ["Co", -8.18, -12.57, -3.77], ["Co", -7.25, -9.45, -1.55], ["Co", -5.06, -10.37, -2.85], ["Co", -5.96, -11.66, -0.65], ["Co", -8.18, -16.99, 0.64], ["Co", -7.25, -13.84, 2.87], ["Co", -5.05, -14.77, 1.55], ["Co", -5.96, -7.25, -5.03], ["Co", -3.75, -12.57, 0.63], ["Co", -2.84, -9.47, 2.84], ["Co", -0.64, -10.38, 1.55], ["Co", -1.56, -11.67, 3.76], ["Co", -3.76, -8.16, -3.76], ["Co", -2.84, -5.05, -1.56], ["Co", -0.64, -5.96, -2.85], ["Co", -1.56, -7.25, -0.65], ["Co", -3.75, -8.18, 0.63], ["Co", -2.86, -5.06, 2.85], ["Co", -0.65, -5.97, 1.56], ["Co", -1.57, -7.25, 3.77], ["Co", -3.77, -8.19, 5.06], ["Co", -2.85, -13.87, -1.55], ["Co", -0.63, -14.75, -2.84], ["Co", -1.55, -16.07, -0.64], ["Co", -3.75, -3.77, -3.76], ["Co", -2.83, -9.45, 7.26], ["Co", -0.63, -10.36, 5.97], ["Co", -1.54, -2.85, -0.64], ["Co", -3.76, -3.76, 0.65], ["Co", -2.85, -9.46, -5.97], ["Co", -0.64, -10.38, -7.25], ["Co", -1.58, -11.68, -5.05], ["Co", -3.77, -12.58, -3.77], ["Co", -2.85, -9.46, -1.56], ["Co", -0.67, -10.36, -2.84], ["Co", -1.55, -11.67, -0.65], ["Co", -3.77, -16.98, 0.64], ["Co", -2.84, -13.88, 2.85], ["Co", -0.65, -14.78, 1.56], ["Co", -1.54, -7.27, -5.07], ["Co", -12.58, -12.57, 0.65], ["Co", -11.65, -9.46, 2.85], ["Co", -9.46, -10.37, 1.57], ["Co", -10.36, -11.65, 3.79], ["Co", -12.59, -8.17, -3.77], ["Co", -11.66, -5.06, -1.56], ["Co", -9.45, -5.97, -2.85], ["Co", -10.37, -7.26, -0.65], ["Co", -12.58, -8.18, 0.64], ["Co", -11.68, -5.06, 2.85], ["Co", -9.46, -5.99, 1.55], ["Co", -10.38, -7.25, 3.76], ["Co", -12.6, -8.16, 5.04], ["Co", -11.66, -13.87, -1.55], ["Co", -9.47, -5.95, 5.95], ["Co", -10.37, -16.08, -0.65], ["Co", -12.57, -12.57, 5.05], ["Co", -11.68, -9.45, 7.24], ["Co", -9.46, -10.38, 5.97], ["Co", -10.37, -2.87, -0.65], ["Co", -12.58, -3.76, 0.65], ["Co", -11.66, -9.46, -5.96], ["Co", -9.48, -1.57, 1.57], ["Co", -10.39, -11.66, -5.06], ["Co", -12.59, -12.56, -3.75], ["Co", -11.66, -9.46, -1.56], ["Co", -9.46, -10.38, -2.82], ["Co", -10.37, -11.67, -0.64], ["Co", -12.59, -8.17, -8.17], ["Co", -11.65, -13.86, 2.86], ["Co", -9.46, -14.79, 1.57], ["Co", -10.36, -7.26, -5.06]]}, "notes_on_the_results": {"doubts": ["This method couldn't resolve the resistivity, so none is given. The perfect crystal should give zero, but on average over the functionals it gives over half as much as these cells, as the fit can take low transitions between a crystal's own bands for scattering."]}, "run_times": ["relaxations with the learned potential PET-MAD, and not DFT, 5 runs (57 to 204 atoms): 27 to 53 s each on 4 vCPUs (AMD EPYC).", "PBEsol test for moments, in VASP, 4 runs (192 to 204 atoms): 929 to 1,492 s each on 32 vCPUs (AMD EPYC, Intel Xeon).", "PBEsol relaxation, in VASP, 4 runs (192 to 204 atoms): 1,229 to 1,750 s each on 32 vCPUs (AMD EPYC).", "r²SCAN single point with optical matrix elements, in VASP, 6 runs (192 to 204 atoms): 1,811 to 2,599 s each on 32 vCPUs (AMD EPYC).", "PBEsol single point with optical matrix elements, in VASP, 6 runs (192 to 204 atoms): 1,011 to 2,664 s each on 32 vCPUs (AMD EPYC, Intel Xeon).", "LDA single point with optical matrix elements, in VASP, 6 runs (192 to 204 atoms): 865 to 2,335 s each on 32 vCPUs (AMD EPYC, Intel Xeon)."]}